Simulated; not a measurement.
{"step": "Rh(CH2CHCH2)(CO)2* → Rh(CH2CHCH2)(CO)* + CO*", "covered_by": "Al*, 16 in the cell, or 15.8 a nm²", "face": "RhAl(110)", "about": "Part of a network of reactions for the thermal atomic layer deposition of RhAl on itself. The slab was cut from the crystal at rev-vdW-DF2's lattice (a = 2.990 Å), and is 6.4 Å thick, with its lowest 50% of atoms held and Al and Rh outermost. In rev-vdW-DF2 it had the lowest surface energy of 8 endings of 5 low-index faces that aren't polar, each in its smallest cell, at chemical potentials midway between those of the film's equilibria with its two neighbouring solids. In rev-vdW-DF2's tests of this slab with Cl, CO and an adatom, a finer k-mesh than the energies' moved an energy of adsorption by up to 0.04 eV (2.3%), a wider cell (where the site was the same) by 0.009 eV (0.5%), and more held layers by 0.06 eV (3.7%), where the percentages are of those energies' mean size.", "method": "Plane-wave PAW DFT in our DFT code. rev-vdW-DF2 made the structures and vibrations, from starts that learned potentials proposed, and r²SCAN+rVV10, optB88-vdW and RPBE are single points on those structures. optB88-vdW is close kin to rev-vdW-DF2, so their agreement shows little. RPBE has no dispersion, so it binds large fragments too weakly, to the slab and to each other. A star marks what is adsorbed. Energies are electronic, with no zero-point energy unless they say so. PET-MAD ran with D3 dispersion. The slab is Al32Rh32, with its lowest 32 atoms held, in a cell of 1.01 nm² by 27.5 Å, with a dipole correction. Its k-mesh is 2×2 shifted for structures and 3×3 for energies, which are extrapolated from a Gaussian smearing of 0.2 eV. Each energy had a search for lower electronic states. rev-vdW-DF2's also tested for a magnet, and the other methods have spin only where it found one. In a bond or a structure the slab's atoms are marked (s) and the layer's (l), and z is from the slab's highest atom under the layer alone. Atoms count as bonded within 1.22 times the sum of their covalent radii plus 0.1 Å, and hollows of different stacking aren't told apart. Wavenumbers are with the slab held still, so by the reduced mass the stretch of a bond to one of its atoms is too low, by up to about half where that atom is much the lighter. The layer is held still too, so the stretch of a heavy atom's bond to one of its light atoms can be several times too low. The layer serves as the surface. Its atoms stay near their places in the lowest arrangement found in which all touch the slab, and none of the slab's moves by over about 1.8 Å. Each energy is taken against that layer alone. Whatever the equation names is added to the whole layer. Whether such a layer would form, or last at a process's temperature, isn't tested here. Each reactant and product is at its lowest found, in a cell of its own with the whole layer.", "the_layer_alone_in_rev-vdW-DF2": {"copies_by_their_bonds": {"Al to 1 Al and 1 Rh": 4, "Al to 1 Al and 2 Rh": 4, "Al to 2 Al and 1 Rh": 4, "Al to 2 Al": 2, "Al to 2 Al and 2 Rh": 2}, "contacts_of_bonding_length_between_copies": {"Al–Al": 48}}, "search": "The learned potential PET-MAD began 18 scans and 40 guesses with the bonds half made, and refined the lowest. DFT tried 2 of its lowest paths, and a lower one may exist. Moves between sites are taken to be faster than the step.", "known_errors": ["Against 15 barriers of small molecules on Ru, Rh, Ir and NiAl, derived from measurements (three are those of functionals that match molecular beams, one of them RPBE), the mean absolute error was 0.41 eV (46% of the mean size) in rev-vdW-DF2, 0.50 (55%) in r²SCAN+rVV10, 0.35 (39%) in optB88-vdW and 0.16 (18%) in RPBE. On average rev-vdW-DF2 put the 7 from the gas 0.56 eV (77%) too low, the 5 splittings on the surface 0.29 eV (31%) too low and the 3 recombinations 0.28 eV (22%) too high. In rev-vdW-DF2, 29 differences between them of over 0.2 eV (0.87 on average) were 58% off, and 86% had the right sign. So rev-vdW-DF2 missed our pass mark (0.2 eV and 25%, with differences under 50% off and 85% right in sign). RPBE met it. Trends between faces are barely tested. No measured case had a halogen, a precursor or a large ligand, or was on Mo or a silicide.", "In all 26 whole reactions that were checked against tabulated enthalpies (of metal halides, carbonyls and RuO₄), all four methods put the way from the gaseous precursor to the film too far uphill, by a mean 1.6 to 1.9 eV a molecule (47% to 57% of the mean size). Their spread doesn't show this error, and how it's shared among the steps is unknown.", "That check is of clean faces. Among spectators only two values were checked, water's binding among O on Ru and CO's barrier to burning among O on Rh (with 0.44 of a layer, against the measured 0.5), and the mean absolute error was 0.18 eV (20% of the mean size) in rev-vdW-DF2, 0.33 (37%) in r²SCAN+rVV10, 0.18 (21%) in optB88-vdW and 0.27 (30%) in RPBE. These are too few for a pass.", "A lower arrangement may exist. A fragment that is no step's reactant has seldom had such a start.", "Of 161 random states and tops on covered faces, a search twice as long from another seed found one lower by over 0.1 eV for 29 (18%), by 1.12 eV at most, and only a higher one for 25. It found one for 1 of the 2 that had none.", "In 14 random cases with no spin in the narrower cells, VASP's r²SCAN+rVV10 gave the saddles' heights over their two ends within 0.008 eV of this program's on average (1.0% of their mean size), and 0.04 eV at worst."], "outcome": "The top is a saddle that was converged on DFT's forces, with a negative curvature along its mode. DFT relaxations from its two sides gave the structures before and after it. Those could stop at 0.05 eV/Å, so either may be a shelf and no true minimum.", "top_above_the_reactants_eV": {"covered": {"rev-vdW-DF2": 0.54, "r²SCAN+rVV10": 0.53, "optB88-vdW": 0.56, "RPBE": 0.46, "range": "0.10 eV, 19% of their mean size (0.03 eV without RPBE)"}, "clean": {"rev-vdW-DF2": 0.28, "r²SCAN+rVV10": 0.27, "optB88-vdW": 0.26, "RPBE": 0.2}}, "top_above_the_free_molecule_eV": {"covered": {"rev-vdW-DF2": -1.48, "r²SCAN+rVV10": -1.38, "optB88-vdW": -1.7, "RPBE": -0.02, "range": "1.68 eV, 147% of their mean size (0.32 eV without RPBE)", "signs": "too near zero to tell"}, "clean": {"rev-vdW-DF2": -2.67, "r²SCAN+rVV10": -3.05, "optB88-vdW": -2.63, "RPBE": -1.27}}, "rise_of_the_top_from_the_clean_face_eV": {"rev-vdW-DF2": 1.19, "r²SCAN+rVV10": 1.68, "optB88-vdW": 0.93, "RPBE": 1.24, "range": "0.75 eV, 60% of their mean size (0.75 eV without RPBE)", "signs": "agree"}, "rates": {"about": "By transition-state theory, at kT/h over the highest in free energy of the top and the two sides, with no tunnelling, diffusion or count of equivalent paths. Where two fragments meet, a constant is per site, and is to be multiplied by both coverages. The adsorbate's atoms vibrate harmonically on a rigid slab, with imaginary modes and those under 50 cm⁻¹ raised to that, which understates the entropy of what is loosely bound. They leave out the layer's own vibrations and the entropy of its arrangements. The products apart have no energy here, so no rise to them is counted.", "°C": [200, 300, 400], "forward": {"rev-vdW-DF2_zero_point_change_to_the_top_eV": -0.05, "rev-vdW-DF2_prefactor_over_the_top_at_300_°C_per_s": "2.1e+12", "log10_rate_constant_per_s": {"rev-vdW-DF2": [7.0, 8.0, 8.7], "r²SCAN+rVV10": [7.2, 8.1, 8.7], "optB88-vdW": [6.8, 7.8, 8.5], "RPBE": [7.9, 8.7, 9.3], "range": [1.1, 0.9, 0.8], "range_without_RPBE": [0.4, 0.3, 0.2]}}, "from_the_gas": {"about": "Of an ideal gas that is trapped at every collision, and then either leaves or takes this step, on 15 sites a nm².", "collisions_per_site_and_s_at_10_Pa": [5700.0, 5200.0, 4800.0], "log10_chance_per_collision": {"rev-vdW-DF2": [0.0, 0.0, 0.0], "r²SCAN+rVV10": [0.0, 0.0, 0.0], "optB88-vdW": [0.0, 0.0, 0.0], "RPBE": [-6.1, -6.2, -6.2], "range": [6.1, 6.2, 6.2], "range_without_RPBE": [0.0, 0.0, 0.0]}}}, "in_rev-vdW-DF2": {"apart": {"Rh(CH2CHCH2)(CO)2*": "Rh to 4 Al; C to 1 Al; C to 3 Al; O to 1 Al"}, "along_the_path": {"before": {"eV_against_the_top_on_the_structures_mesh": -0.02, "parting_Rh1–C12_Å": 2.2, "bonded": "Rh to 4 Al; C to 1 Al (×2); C to 2 Al; O to 1 Al"}, "top": {"eV_against_the_top_on_the_structures_mesh": 0.0, "parting_Rh1–C12_Å": 2.56, "bonded": "Rh to 4 Al; C to 1 Al (×2); C to 2 Al; O to 1 Al"}, "after": {"eV_against_the_top_on_the_structures_mesh": -0.68, "parting_Rh1–C12_Å": 3.81, "bonded": "Rh to 4 Al; C to 1 Al (×2); O to 1 Al"}}, "at_the_top": {"bonds_to_the_slab_Å": {"Rh1–Al(l)": [2.44, 2.47, 2.5, 2.61], "C7–Al(l)": [2.04], "C10–Al(l)": [2.15, 2.23], "O11–Al(l)": [1.87], "C12–Al(l)": [2.0]}, "own_bonds_Å": {"Rh1–C2": 2.16, "Rh1–C5": 2.27, "C2–C5": 1.43, "C5–C7": 1.51, "Rh1–C10": 1.97, "C10–O11": 1.29, "C12–O13": 1.16}, "bader_charge_e": "not given, as its basins were doubtful", "work_function_eV": {"the_layer_alone": 4.21, "with_it": 4.44}, "wavenumbers_cm-1": "74i 42 92 114 121 148 152 161 206 239 273 291 307 317 347 359 409 444 498 526 622 718 859 888 930 999 1052 1158 1177 1281 1319 1381 1435 1908 2833 2900 2964 3019 3102", "structure_Å": "Rh1 0.00 0.00 4.05; C2 0.18 1.11 5.89; H3 -0.47 0.68 6.66; H4 1.23 1.19 6.17; C5 -0.37 2.05 4.96; H6 0.35 2.82 4.63; C7 -1.79 2.57 4.96; H8 -2.46 1.84 5.45; H9 -1.84 3.50 5.55; C10 1.26 -1.51 4.11; O11 1.95 -2.30 4.86; C12 -1.82 -1.39 5.17; O13 -2.31 -1.02 6.16; Al(l) -1.15 -2.10 3.42; Al(l) 1.27 -1.03 2.01; Al(l) -1.66 0.39 2.21; Al(l) 0.62 1.83 2.55; Al(l) -2.52 2.90 3.08; Al(l) 2.69 -3.01 3.29"}}, "notes": ["Rh(CH2CHCH2)(CO)2* is bound differently on the clean face (Rh to 1 Al and 2 Rh; C to 1 Rh (×2)), so the two faces' values are of unlike states."], "doubts": ["Some of these results are doubtful; see the notes after them."], "notes_on_the_results": {"doubts": ["Rh(CH2CHCH2)(CO)2* moves distant atoms of the slab or the layer by up to 0.9 Å, so its energy may include a change of the face itself.", "The top moves an atom of the slab or the layer by 1.22 Å, so it doesn't simply lie on the face as that was cut."]}, "run_times": ["a search for a fragment's layers with the learned potential PET-MAD (84 atoms): 952 s on 16 vCPUs (AMD EPYC).", "anneals by molecular dynamics, and relaxations with a learned potential, and not DFT (80 atoms): 127 s on one shared H100.", "relaxations with a learned potential, and not DFT (80 atoms): 1 s on one shared H100.", "rev-vdW-DF2 relaxation of a slab in our DFT code, 3 runs (80 atoms): 39 to 156 s each on 16 vCPUs (AMD EPYC, Intel Xeon).", "rev-vdW-DF2 single point on a slab in our DFT code, with a search for lower electronic states, 4 runs (80 to 93 atoms): 32 to 452 s each on 16 vCPUs (AMD EPYC, Intel Xeon).", "a search for a fragment's poses with the learned potential PET-MAD (93 atoms): 1,551 s on 16 vCPUs (AMD EPYC).", "a search for a step's saddles with the learned potential PET-MAD (93 atoms): 1,872 s on 16 vCPUs (AMD EPYC).", "rev-vdW-DF2 search for a saddle and its ends in our DFT code, with the learned potential PET-MAD choosing the steps (93 atoms): 3,905 s on 16 vCPUs (Intel Xeon).", "r²SCAN+rVV10 single point on a slab in our DFT code, with a search for lower electronic states, 2 runs (80 to 93 atoms): 271 to 458 s each on 16 vCPUs (Intel Xeon).", "optB88-vdW single point on a slab in our DFT code, with a search for lower electronic states, 2 runs (80 to 93 atoms): 44 to 140 s each on 16 vCPUs (AMD EPYC, Intel Xeon).", "RPBE single point on a slab in our DFT code, with a search for lower electronic states, 2 runs (80 to 93 atoms): 55 to 59 s each on 16 vCPUs (Intel Xeon).", "rev-vdW-DF2 force constants of an adsorbate by finite differences in our DFT code, 3 runs (93 atoms): 383 to 954 s each on 16 vCPUs (AMD EPYC, Intel Xeon)."]}